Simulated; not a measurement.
{"material": "amorphous Co₈₀Hf₂₀", "nominal_atomic_percent": {"Co": 80.0, "Hf": 20.0}, "how_its_cells_were_made": "The learned potential PET-OMat-S 1.0 cooled 4 melts of about 100 atoms (starting temperature 1800 to 2100 K) at 14 to 16 K/ps, with its pressure corrected to DFT's, to 45% of their starting temperature, and then to 300 K in a few ps. VASP, in r²SCAN at one k-point, with collinear spin from a ferromagnetic start, then relaxed each glass's atoms and volume at 0 K. So fast a quench leaves more disorder than a real glass has, and the composition may really crystallise or unmix.", "cell": "Number 3 of 4. One cell's values scatter about the glass's.", "atoms_in_the_cell": {"Co": 80, "Hf": 20}, "structure": {"method": "A learned potential's quench, relaxed in r²SCAN by VASP.", "cubic_cell_side_angstrom": 10.862, "positions_angstrom": {"Co": [[2.71, 8.64, 6.92], [2.72, 0.03, 10.33], [10.51, 10.31, 3.69], [1.97, 6.51, 6.53], [4.45, 7.12, 6.05], [2.36, 3.94, 5.9], [3.31, 8.85, 9.23], [3.27, 0.7, 1.68], [5.71, 0.41, 6.27], [9.42, 10.35, 6.72], [1.67, 1.7, 5.45], [7.39, 9.66, 5.78], [9.79, 8.66, 5.21], [6.8, 4.66, 4.3], [0.96, 10.2, 5.86], [1.26, 7.97, 4.74], [5.79, 4.84, 2.14], [4.2, 1.83, 10.42], [7.76, 9.2, 9.83], [7.68, 4.28, 6.55], [2.24, 10.24, 3.85], [6.84, 6.59, 7.63], [0.23, 8.51, 7.3], [0.34, 8.48, 2.52], [9.12, 5.0, 4.88], [9.56, 1.52, 3.02], [0.63, 5.35, 4.99], [9.05, 4.1, 10.82], [4.78, 10.11, 2.62], [0.49, 0.65, 10.1], [1.08, 1.32, 3.17], [8.64, 8.73, 3.05], [3.47, 7.19, 10.83], [7.45, 10.69, 8.06], [8.59, 4.14, 8.62], [5.61, 1.12, 1.52], [5.12, 6.47, 3.76], [4.22, 3.77, 8.76], [0.04, 0.98, 7.67], [10.24, 1.14, 5.27], [8.32, 6.49, 9.51], [7.1, 10.24, 1.36], [0.26, 4.4, 1.07], [8.3, 1.62, 6.69], [2.92, 6.04, 4.43], [5.98, 7.24, 9.91], [6.55, 0.57, 10.14], [7.22, 5.65, 0.47], [10.76, 3.27, 4.28], [1.19, 10.58, 1.5], [6.32, 8.54, 2.99], [4.43, 4.03, 3.9], [4.36, 0.22, 8.5], [6.41, 2.71, 2.96], [3.2, 0.07, 6.42], [4.16, 3.14, 1.57], [7.51, 6.42, 2.75], [0.19, 3.09, 9.63], [8.45, 2.73, 4.71], [8.49, 8.37, 7.65], [10.74, 5.43, 9.6], [1.05, 6.12, 2.79], [1.81, 2.14, 0.62], [1.19, 8.99, 10.62], [1.48, 7.15, 8.92], [9.92, 6.79, 3.84], [1.29, 6.77, 0.51], [1.57, 10.16, 8.36], [4.86, 5.2, 10.8], [10.43, 2.11, 1.01], [10.2, 7.82, 9.57], [3.52, 5.61, 2.02], [9.93, 9.97, 9.0], [6.22, 2.53, 5.33], [6.37, 4.86, 8.96], [1.61, 4.77, 8.03], [5.36, 7.07, 1.43], [4.05, 2.29, 6.48], [7.46, 8.01, 0.88], [8.05, 1.56, 1.27]], "Hf": [[4.1, 1.46, 4.02], [4.66, 9.27, 4.94], [2.42, 4.47, 10.54], [5.66, 8.88, 7.79], [6.19, 2.31, 8.06], [8.92, 1.58, 9.49], [2.01, 3.66, 2.96], [9.6, 10.1, 0.89], [8.7, 4.05, 2.44], [5.1, 4.75, 6.26], [6.49, 3.18, 0.13], [2.96, 8.19, 2.37], [2.27, 2.04, 8.37], [9.92, 6.29, 7.1], [3.93, 6.35, 8.45], [7.37, 0.3, 3.82], [10.47, 3.33, 6.9], [7.32, 7.17, 5.25], [9.66, 6.74, 1.13], [5.02, 9.49, 0.11]]}}, "density": {"method": "The volume that VASP's r²SCAN gave after the learned potential's quench.", "known_error": "Against 31 measured amorphous metals it was 3% high on average, and its root-mean-square error in a change was 9%.", "g_per_cm3": 10.7}}